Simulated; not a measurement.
{"formula": "InSb", "space_group": "F-43m", "property": "a dopant's or impurity's charge states, levels and formation energy", "of": {"defect": "Zr on In's site"}, "series": ["Guests on In's site in InSb (F-43m)", "Zr on In's site in different crystals"], "results": {"r²SCAN+rVV10": {"method": {"name": "r²SCAN+rVV10 supercell at one k-point, searched from several starting structures in PBEsol, corrected for its size, and set against HSE06's band edges, with the energies of the states that are stable or nearly so from a larger supercell of 128 atoms at four k-points", "program": "VASP 6.6.1 for the supercells and the alignment of the band edges, and our DFT code for the host's permittivities, gap in HSE06 and competing phases, with our own scripts for the search, the relaxations and the size correction", "known_error": "As it's run here, against 33 measured levels of 4d and 5d metals on a site (21 in Si or Ge), this method was 0.18 eV off on average, or 14% of the gap (35% at worst), and mostly too high, where guessing mid-gap is 26% off. Any that it didn't find in the gap (5) count as at its edge. That passed our mark. As it's run here, 16 levels of single donors were 0.12 eV from measured ones on average, or 39% of their mean depth. It gave no value for 4 more, which may be the harder ones. For impurities of all sorts it missed our pass mark in Ge, since it lacked over a fifth of the levels and it often mistook the change from one guest to another: 29 levels were 24% of the gap off on average, and mostly too high. The tests of the method as it's run here weren't blind: the calculation, and our rules for which values count, were refined after results on those cases had been seen, though nothing was fitted to them. With earlier builds and no larger supercell, a blind test missed our pass mark on 20 donors, whose depths were 0.15 eV from measured ones on average (75% of the mean depth). Formation energies were checked only for 8 interstitial 3d metals in Si, and were 0.43 eV (16%) from measured ones on average, and mostly too low.", "formation_energies": "They are VASP's, all lowered by 0.03 eV, which is our DFT code's difference from it on single points at a charge of +1, each with its own elements. That is because VASP's PAW files here are lighter."}, "values": {"host_band_gap_in_HSE06_eV": 0.36, "stable_charges": [1, 0], "transition_levels": [{"charges": "+1/0", "rests_on": "a hydrogen-like model with r²SCAN's band mass", "above_valence_band_eV": 0.36, "below_conduction_band_eV": 0.0, "kind": "shallow donor"}], "formation_energy_with_fermi_level_at_valence_band_top_eV": {"+1": 1.5, "0": 1.86}, "formation_energy_with_fermi_level_in_mid_gap_eV": 1.68, "growth_for_these_energies": {"favours_the_defect": "most", "chemical_potentials_from_elements_at_0_K_eV": {"Zr": -1.38, "In": -0.1}, "in_equilibrium_with": ["solid ZrSb from the Materials Project"]}}, "bader_charges": {"method": "Bader's partition of r²SCAN+rVV10's density in our DFT code, on VASP's structures and spins, in units of e. They are usually much smaller than formal charges.", "by_the_cell's_charge": {"+1": {"guest": 1.58, "atom_that_it_replaces": 0.53, "nearest_neighbours": [{"element": "Sb", "count": 4, "mean_charge": -0.78, "in_the_perfect_crystal": -0.53}]}}}, "second_code": {"method": "Our DFT code repeated the stable states in r²SCAN+rVV10 as single points on VASP's structures and spins, with its own PAW files and its own energies of the elements. It then searched each for a lower electronic state, with the spin free and the atoms held. The structures, the band edges, any change in a larger supercell and any hydrogen-like estimate are taken from the first calculation, so those aren't checked.", "formation_energy_from_the_elements_in_mid_gap": {"VASP_eV": 0.42, "dft_eV": 0.4, "difference_as_percent": -6.1}, "search_by_charge": {"+1": "It found no state more than 0.05 eV lower."}}}, "HSE06": {"method": {"name": "HSE06 supercell at one k-point, with the atoms relaxed from where r²SCAN+rVV10 left them after a search in PBEsol, and corrected for its size, with r²SCAN+rVV10's changes of energy in a larger supercell of 128 atoms at four k-points", "program": "Our DFT code, after the semilocal runs in VASP 6.6.1, with our own scripts for the search, the relaxations and the size correction", "known_error": "As it's run here, against 33 measured levels of 4d and 5d metals on a site (21 in Si or Ge), this method was 0.12 eV off on average, or 10% of the gap (32% at worst), and mostly too high, where guessing mid-gap is 26% off. Any that it didn't find in the gap (6) count as at its edge. That passed our mark. As it's run here, 19 levels of single donors were 0.10 eV from measured ones on average, or 32% of their mean depth. It gave no value for 1 more, which may be the harder ones. For impurities of all sorts it missed our pass mark in Ge, since it lacked over a fifth of the levels and it often mistook the change from one guest to another: 30 levels were 24% of the gap off on average, and mostly too high. The tests of the method as it's run here weren't blind: the calculation, and our rules for which values count, were refined after results on those cases had been seen, though nothing was fitted to them. With an earlier build of VASP, no larger supercell and the atoms held, a blind test missed our pass mark on 20 donors, whose depths were 0.13 eV from measured ones on average (59% of the mean depth)."}, "values": {"host_band_gap_eV": 0.36, "stable_charges": [1, 0], "transition_levels": [{"charges": "+1/0", "rests_on": "a hydrogen-like model with r²SCAN's band mass", "above_valence_band_eV": 0.36, "below_conduction_band_eV": 0.0, "kind": "shallow donor"}]}}, "DD-RSH-CAM": {"method": {"name": "DD-RSH-CAM supercell at one k-point, with the atoms relaxed from where r²SCAN+rVV10 left them after a search in PBEsol, and corrected for its size, with r²SCAN+rVV10's changes of energy in a larger supercell of 128 atoms at four k-points", "program": "Our DFT code, after the semilocal runs in VASP 6.6.1, with our own scripts for the search, the relaxations and the size correction", "known_error": "As it's run here, against 31 measured levels of 4d and 5d metals on a site (21 in Si or Ge), this method was 0.17 eV off on average, or 13% of the gap (32% at worst), and mostly too high, where guessing mid-gap is 25% off. Any that it didn't find in the gap (6) count as at its edge. That passed our mark. It gave no value for 2 more. As it's run here, 20 levels of single donors were 0.15 eV from measured ones on average, or 50% of their mean depth, and mostly too deep. For impurities of all sorts it missed our pass mark in Ge, since it lacked over a fifth of the levels and it often mistook the change from one guest to another: 30 levels were 23% of the gap off on average, and mostly too high. The tests of the method as it's run here weren't blind: the calculation, and our rules for which values count, were refined after results on those cases had been seen, though nothing was fitted to them. With an earlier build of VASP, no larger supercell and the atoms held, a blind test missed our pass mark on 17 donors, whose depths were 0.19 eV from measured ones on average (79% of the mean depth)."}, "values": {"host_band_gap_eV": 0.44, "stable_charges": [1, 0], "transition_levels": [{"charges": "+1/0", "rests_on": "a hydrogen-like model with r²SCAN's band mass", "above_valence_band_eV": 0.44, "below_conduction_band_eV": 0.0, "kind": "shallow donor"}]}}}, "agreement": "The functionals r²SCAN+rVV10, HSE06 and DD-RSH-CAM agree that this defect can turn positive (a donor level), and that it is stable at a charge of +1 and 0. A level counts here however deep it is, and needn't dope the crystal. The one level that can be compared is (+1/0): r²SCAN+rVV10, HSE06 and DD-RSH-CAM make it shallow by the same hydrogen-like model, and differ by under 1% of the gap. These results aren't independent: the hybrids start from r²SCAN+rVV10's structures and spins, or from each other's, and try no other charge, and r²SCAN+rVV10 takes HSE06's band edges.", "formation_energy_from_the_elements_in_mid_gap": {"about": "The guest comes from its element at 0 K, and any atom that it replaces returns to its own, so no compound limits their chemical potentials. The Fermi level is in the middle of HSE06's gap, and each method has its own lowest charge there. The elements have r²SCAN's structures and magnetic orders in each method, but for weak moments and moves worth under 0.05 eV, and any change that r²SCAN found in a larger supercell is added in each. Unless it's noted otherwise, the r²SCAN and rev-vdW-DF2 values are VASP's, shifted by our DFT code's difference from it on single points in r²SCAN. The HSE06 value comes from the same code and supercells as its levels, with no dispersion forces. The rev-vdW-DF2 value comes from single points in VASP on r²SCAN's structures and spins, at each charge within 0.5 eV of the lowest in r²SCAN. HSE06's and rev-vdW-DF2's formation energies haven't been checked against measurements. HSE06's value rests on elemental Zr, and a hybrid is poorly suited to a metal with partly filled d bands.", "r²SCAN+rVV10": {"program": "VASP, shifted towards our DFT code", "charge": 1, "energy_eV": 0.4}, "HSE06": {"program": "our DFT code", "charge": 1, "energy_eV": 0.53, "by_charge_with_fermi_level_at_valence_band_top_eV": {"+1": 0.35}}, "rev-vdW-DF2": {"program": "VASP, shifted towards our DFT code", "charge": 1, "energy_eV": 0.45}, "agreement": {"on_the_sign": "they agree", "spread_eV": 0.13, "spread_as_percent_of_the_mean_size": 28}}, "explaining_quantities": {"about": "These are for the first supercell, and the charges that came out stable, except those whose energy is only an estimate. Each functional relaxes from the last one's structure, and stops once it's predicted to gain under 8 meV more (16 in r²SCAN, after its first step), so distances may be a few hundredths of an Å off its own minimum, or still the last one's. One k-point can split bonds that should be equal, by as much as 6% for a soft centre in a narrow gap, and so a splitting of that size doesn't show a real distortion. A guest's move off its site may be false too. Orbitals are Kohn–Sham ones at the supercell's one k-point, which misses the band edges, and count from that functional's own valence-band top with no correction for the cell's charge, so they aren't transition levels. The nearest atoms needn't all be bonded.", "host_band_edges_on_r²SCAN+rVV10's_structure_with_the_mean_potentials_aligned": {"r²SCAN+rVV10": {"valence_band_top_eV": 0.0, "conduction_band_bottom_eV": 0.11}, "HSE06": {"valence_band_top_eV": -0.2, "conduction_band_bottom_eV": 0.16}}, "host_static_permittivity_in_HSE06_principal_values": [16.0, 16.0, 16.0], "r²SCAN+rVV10": {"moments_and_shares": "within VASP's atomic spheres", "nearest_atoms_of_the_replaced_atom_Å": {"Sb": [2.82, 2.82, 2.82, 2.82]}, "by_charge": {"+1": {"nearest_atoms_Å": {"Sb": [2.83, 2.83, 2.83, 2.84]}, "guest_off_its_site_Å": 0.14, "largest_move_of_a_host_atom_Å": 0.1, "the_cell's_moment_μB": 0, "highest_filled_orbital": {"eV": -0.23, "percent_on_the_guest": 4}, "lowest_empty_orbital": {"eV": 0.68, "percent_on_the_guest": 69}}}}, "HSE06": {"moments_and_shares": "Hirshfeld's and Voronoi's, in our DFT code", "nearest_atoms_of_the_replaced_atom_Å": {"Sb": [2.82, 2.82, 2.82, 2.82]}, "by_charge": {"+1": {"no_atom_moved_in_this_functional": true, "nearest_atoms_Å": {"Sb": [2.83, 2.83, 2.83, 2.84]}, "guest_off_its_site_Å": 0.14, "largest_move_of_a_host_atom_Å": 0.1, "the_cell's_moment_μB": 0, "highest_filled_orbital": {"eV": -0.28, "percent_on_the_guest": 3}, "lowest_empty_orbital": {"eV": 1.05, "percent_on_the_guest": 53}}}}, "DD-RSH-CAM": {"moments_and_shares": "Hirshfeld's and Voronoi's, in our DFT code", "nearest_atoms_of_the_replaced_atom_Å": {"Sb": [2.82, 2.82, 2.82, 2.82]}, "by_charge": {"+1": {"nearest_atoms_Å": {"Sb": [2.81, 2.81, 2.81, 2.81]}, "guest_off_its_site_Å": 0.14, "largest_move_of_a_host_atom_Å": 0.12, "the_cell's_moment_μB": 0, "highest_filled_orbital": {"eV": -0.27, "percent_on_the_guest": 3}, "lowest_empty_orbital": {"eV": 1.03, "percent_on_the_guest": 51}}}}}, "structure": {"host": {"relaxed_in": "r²SCAN+rVV10", "relaxed_by": "our DFT code", "cell": {"a": 6.521}, "sites": [["In", "4a", 0, 0, 0], ["Sb", "4c", 0.25, 0.25, 0.25]], "starting_structure": "a measured one from the Crystallography Open Database"}, "defect_in_r²SCAN+rVV10": {"supercell_vectors_Å": [[9.781, 0.0, -9.781], [0.0, 9.781, -9.781], [9.781, 9.781, 0.0]], "the_16_nearest_atoms_from_the_guest_by_charge_Å": {"+1": [["Sb", -1.57, 1.77, -1.56], ["Sb", 1.58, 1.74, 1.57], ["Sb", -1.67, -1.52, 1.71], ["Sb", 1.72, -1.52, -1.66], ["In", -3.27, -3.14, 0.0], ["In", 0.01, -3.15, -3.28], ["In", 3.32, -3.14, 0.05], ["In", 0.04, -3.14, 3.32], ["In", -3.25, 0.16, -3.25], ["In", 3.28, 0.17, 3.28], ["In", 3.31, 0.2, -3.27], ["In", -3.28, 0.2, 3.31], ["In", 0.05, 3.42, -3.25], ["In", -3.26, 3.42, 0.05], ["In", -0.01, 3.41, 3.28], ["In", 3.28, 3.41, -0.01]]}}}, "notes": {"on all the methods": ["Charges from +1 to −3 were calculated, in a supercell of 54 atoms whose images lie 13.8 Å apart. There, at one mean-value k-point, away from Γ, VASP relaxed 28 defect structures with PBEsol, and then, with r²SCAN+rVV10, the best at each charge that the defect held. A relaxation stops, often at its first step in the second functional, once it is predicted to gain under 4 meV more in the first or 8 meV in the second (16 after its first step), and that gain is counted. One that runs out of steps may have up to 50 meV left. The size correction (after Kumagai and Oba) uses a static permittivity of 16.0, from our DFT code's perturbation theory with HSE06. That permittivity may not be converged. Of the structures in PBEsol, 8 began from random distortions, at charges of +1 and 0. Where PBEsol left other forms near the best there, the lowest few were relaxed in r²SCAN+rVV10 too. That stage found no clearly lower state that is counted.", "With so narrow a gap in r²SCAN the bands are far from parabolic, so the band mass is rough, and so is a shallow level's depth.", "Only the nearest neighbours are listed, so longer bonds may be left out.", "Every value leaves out spin–orbit coupling.", "The host was relaxed with its symmetry kept. On a coarser k-mesh that both codes took, VASP's gap with the supercell's PAW files differs from our DFT code's in HSE06 by +0.021 eV (+5.8%), and in DD-RSH-CAM by +0.098 eV (+22.5%). The conduction-band bottom is set by our DFT code's gap, so depths below it from VASP's cells would change by as much against VASP's own.", "DD-RSH-CAM's share of exact exchange comes from the electronic permittivity in HSE06, since r²SCAN nearly closes the gap, and wasn't made self-consistent. Fitted to the screening in the random-phase approximation on r²SCAN's bands, its inverse range is 1.12 Å⁻¹.", "Spin–orbit coupling closes the host's gap in r²SCAN, or nearly does, and may invert its bands, so that gap's change may understate how far the edges move.", "The search can still miss a lower structure. In 91 settled defects of a random sample, twelve further random starting structures at each charge that they held lowered the least energy at some Fermi level by over 0.1 eV in 11, in r²SCAN's first supercell. The median of those falls was 0.4 eV (17% of the gap), and the largest 1.9 eV. Counting unstable charges too, 27 of 424 states fell by over 0.1 eV. This record's values include no such further random structures.", "To scale any error here, 0.1 eV is 28% of this crystal's gap in HSE06. The tests and other runs of ours that the methods' notes cite mostly used earlier builds of the programs."], "on r²SCAN+rVV10": ["Aligned by the mean electrostatic potential, HSE06's valence-band top lies 0.20 eV below r²SCAN+rVV10's, and its conduction-band bottom 0.05 eV above r²SCAN+rVV10's, whose gap is 0.11 eV with the supercell's settings. Spin–orbit coupling is left out, and may narrow that gap by up to a few tenths of an eV. Unless it is said below, a deep level stays put while those edges move, so its depth changes by that edge's shift.", "With r²SCAN+rVV10, VASP also relaxed the states that are stable or nearly so in a larger supercell, of 128 atoms whose images lie 18.4 Å apart, and corrected them likewise. That changed their energies by +0.03 eV at +1 and +0.03 eV at 0. In that cell they and the perfect crystal were last relaxed with four k-points in place of one, which by itself changed their energies by up to 0.02 eV. The results include those changes, while the structures are the first cell's. Any other charge takes the change of the nearest one that was repeated. Counting from the valence-band top, the first cell alone gave (+1/0) shallow, under 0.01 eV from the conduction-band bottom by a hydrogen-like model.", "The level (+1/0) is shallow: no deeper state of its electron was found by a search that began in PBEsol, and a hydrogen-like model with a calculated band mass of 0.045 free-electron masses binds it by under 0.01 eV.", "At a charge of +1, it has 4 Sb at 2.83 Å, where In had 4 Sb at 2.82 Å.", "Where Zr has a partly filled d or f shell, its levels are less sure, since r²SCAN misplaces such a shell.", "With the Fermi level at the valence-band top, the formation energy is 3.21 eV at a charge of −1, 4.78 eV at −2 and 6.50 eV at −3. By these runs those charges are never stable, and in a larger cell the defect may not keep them.", "The chemical potentials rest on energies at 0 K in r²SCAN+rVV10, by our DFT code, of the elements, the host and any competing phases, each relaxed within its symmetry and searched for lower magnetic states in small cells. Those phases were picked from lists of known and predicted crystals by earlier calculations and learned potentials' estimates, so one may have been missed. Unmeasured cells that seem to be only the host with a little of the guest weren't counted.", "The formation energy depends only on the difference between the two chemical potentials, and other pairs may give the same."], "on HSE06": ["Our DFT code then relaxed the perfect cell and five of the defect's structures in HSE06, on the same lattice but without dispersion forces. The perfect cell's atoms hardly moved. The valence-band top is the perfect cell's highest level, moved by HSE06's step from its k-point to the true top, and the gap of 0.4 eV is HSE06's by our DFT code. Spin–orbit coupling is left out, and may narrow that gap by up to a few tenths of an eV.", "At each structure's end our DFT code searched for a lower electronic state, with the net spin free. The atoms were held in that search, so it can miss a state that is lower only once they have moved. For the states that count it found none more than 0.03 eV lower.", "With r²SCAN+rVV10, VASP also relaxed the states that are stable or nearly so in a larger supercell, of 128 atoms whose images lie 18.4 Å apart, and corrected them likewise. That changed their energies by +0.03 eV at +1 and +0.03 eV at 0. In that cell they and the perfect crystal were last relaxed with four k-points in place of one, which by itself changed their energies by up to 0.02 eV. HSE06 wasn't run in that cell, and its energies at those charges are given the same changes. Any other charge takes the change of the nearest one that was repeated.", "As the Fermi level rises through the gap, the defect's charge goes from +1 to 0. (+1/0) is shallow: no deeper state of its electron was found, and a hydrogen-like model with a calculated band mass of 0.045 free-electron masses binds it by under 0.01 eV. No negative state was found to be stable in the gap (though the crossing (+1/−1) lies only 0.46 eV inside the conduction band).", "Counting from the valence-band top, the study from r²SCAN+rVV10's energies, in the same gap, has (+1/0) shallow, under 0.01 eV from the conduction-band bottom by a hydrogen-like model.", "At a charge of +1, it has 4 Sb at 2.83 Å, where In had 4 Sb at 2.82 Å.", "The defect's own relaxation in HSE06 gained 0.00 eV at +1, 0.00 eV at 0, 0.00 eV at −1, 0.00 eV at −2 and 0.01 eV at −3.", "Where Zr has a partly filled d or f shell, its levels are less sure, since its starting structures and spins come from semilocal functionals, and a hybrid too can misplace such a shell.", "A shallow level's depth isn't the hybrid's own, since the model takes the mass and permittivity that the study in r²SCAN used."], "on DD-RSH-CAM": ["Our DFT code then relaxed the perfect cell and five of the defect's structures in DD-RSH-CAM, on the same lattice but without dispersion forces. The perfect cell's atoms hardly moved. The valence-band top is the perfect cell's highest level, moved by DD-RSH-CAM's step from its k-point to the true top, and the gap of 0.4 eV is DD-RSH-CAM's by our DFT code. Spin–orbit coupling is left out, and may narrow that gap by up to a few tenths of an eV. DD-RSH-CAM's share of exact exchange falls from 100% at short range to 7% at long range, which is the inverse of the crystal's electronic permittivity, and is half way between at 0.4 Å.", "At each structure's end our DFT code searched for a lower electronic state, with the net spin free. The atoms were held in that search, so it can miss a state that is lower only once they have moved. For the states that count it found none more than 0.03 eV lower.", "With r²SCAN+rVV10, VASP also relaxed the states that are stable or nearly so in a larger supercell, of 128 atoms whose images lie 18.4 Å apart, and corrected them likewise. That changed their energies by +0.03 eV at +1 and +0.03 eV at 0. In that cell they and the perfect crystal were last relaxed with four k-points in place of one, which by itself changed their energies by up to 0.02 eV. DD-RSH-CAM wasn't run in that cell, and its energies at those charges are given the same changes. Any other charge takes the change of the nearest one that was repeated.", "As the Fermi level rises through the gap, the defect's charge goes from +1 to 0. (+1/0) is shallow: no deeper state of its electron was found, and a hydrogen-like model with a calculated band mass of 0.045 free-electron masses binds it by under 0.01 eV. No negative state was found to be stable in the gap (though the crossing (+1/−1) lies only 0.38 eV inside the conduction band).", "Counting from the valence-band top, the study from r²SCAN+rVV10's energies, in HSE06's gap of 0.4 eV, has (+1/0) shallow, under 0.01 eV from the conduction-band bottom by a hydrogen-like model.", "At a charge of +1, it has 4 Sb at 2.81 Å, where In had 4 Sb at 2.82 Å.", "The defect's own relaxation in DD-RSH-CAM gained 0.01 eV at +1, 0.00 eV at 0, 0.00 eV at −1, 0.00 eV at −2 and 0.01 eV at −3.", "Where Zr has a partly filled d or f shell, its levels are less sure, since its starting structures and spins come from semilocal functionals, and a hybrid too can misplace such a shell.", "A shallow level's depth isn't the hybrid's own, since the model takes the mass and permittivity that the study in r²SCAN used."]}, "run_times": ["HSE06 single point, with a search for lower states, in our DFT code (54 atoms): 195 s on 8 vCPUs (AMD EPYC).", "HSE06 relaxation, with a search for lower states, in our DFT code, 6 runs (54 atoms): 96 to 3,590 s each on 8 vCPUs (AMD EPYC, Intel Xeon).", "HSE06 band edges of the host in our DFT code (2 atoms): 6 s on 16 vCPUs (AMD EPYC).", "DD-RSH-CAM single point, with a search for lower states, in our DFT code (54 atoms): 255 s on 8 vCPUs (AMD EPYC).", "DD-RSH-CAM relaxation, with a search for lower states, in our DFT code, 6 runs (54 atoms): 141 to 3,822 s each on 8 vCPUs (AMD EPYC, Intel Xeon).", "DD-RSH-CAM band edges of the host in our DFT code (2 atoms): 6 s on 16 vCPUs (AMD EPYC).", "HSE06 single point of a reference in our DFT code, 2 runs (1 to 2 atoms): 15 to 18 s each on 8 vCPUs (AMD EPYC).", "r²SCAN+rVV10 single point, with a search for lower states, in our DFT code, 2 runs (54 atoms): 46 to 47 s each on 8 vCPUs (AMD EPYC).", "r²SCAN+rVV10 single point of a reference in our DFT code, 2 runs (1 to 2 atoms): 3 to 8 s each on 8 vCPUs (AMD EPYC)."]}